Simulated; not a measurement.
{"material": "amorphous SiO₂/largely crystalline HfO₂ with an oxide layer of 75% Ga and 25% Te", "family": "dipole layers between amorphous silica and largely crystalline hafnia", "design": {"dopant": "Te", "codopant": "Ga", "share": 75}, "added_cations_1e14_per_cm2": {"Ga": 5.44, "Te": 1.81}, "method": "Learned potentials made this structure. NEP89 quenched the two films, and PET-MAD relaxed them, and then, with every mass set to 25 u, melted the middle of the stack at 5000 K, held it at 3200 K for 4.5 ps, cooled it to 1400 K in 9 ps and then to 100 K, and relaxed it. r²SCAN at 500 eV (PAW, Γ point, dipole correction) then relaxed it for up to 12 steps, towards 0.12 eV/Å. Atoms tagged 0 stayed where the potentials put them, and those tagged 2 moved as one body. The undoped stacks' and crystalline oxides' values were calculated beforehand in the DFT code, with the same PAW files. A threshold shift is the vacuum step of a blank, which is the same stack with a layer of HfO₂, less this stack's.", "check_against_measurements": "This method missed its check: for six elements, differences between mean shifts were 0.32 V off, where 0.25 was allowed and predicting no change gives 0.44. That supports a large change's direction, and not its size. The other quantities are unchecked. No measured shift was compared for Ga. No measured shift was compared for Te.", "limits": "There is no silicon channel, gate metal or fixed charge, and the layer was put at the interface by hand. The potentials have no explicit long-range electrostatics. PET-MAD's energies favour large dipoles more than r²SCAN's do, so it probably exaggerates differences between layers. The slab's free faces can set its gap. The melt's height is fixed by an assumed volume for each oxide, which the added thickness mostly repeats.", "note": "This is one small glass. Its step scatters from glass to glass by 0.6 to 1.2 V, depending on the layer, so only the mean of many is a prediction. A state's shares are as the DFT code divides it among the atoms, and another division would give other shares.", "zero_of_the_shifts": "The blank only adds HfO₂ to HfO₂, which should shift nothing, yet its vacuum step lies 0.26 ± 0.05 V from that of the stack with no layer, for an unknown cause. So the zero of these shifts is unsure by about that much, and those from the blank were mostly more negative than the measured ones. This layer's mean shift is negative from the blank and positive from the stack with no layer, so the calculation doesn't show which way it moves a threshold.", "threshold_shift_of_all_cells_V": {"mean": -0.071, "standard_error": 0.067, "cells": 128, "mean_from_the_stack_with_no_layer": 0.193}, "r2SCAN": {"vacuum_step_hafnia_less_silica_eV": -1.021, "slab_gap_eV": 3.968, "highest_filled_state_shares": {"Si": 0.0, "O": 0.95, "Hf": 0.04, "Ga": 0.0, "Te": 0.0}, "lowest_empty_state_shares": {"Si": 0.01, "O": 0.48, "Hf": 0.13, "Ga": 0.13, "Te": 0.25}, "threshold_shift_V": -0.762, "largest_force_left_eV_per_angstrom": 0.079, "dopants": {"Ga": {"effective_coordination_number": 4.45, "oxygen_bond_angstrom": 1.895, "share_of_its_oxygens_on_Si": 0.18, "share_of_its_oxygens_on_Hf": 0.86}, "Te": {"effective_coordination_number": 3.45, "oxygen_bond_angstrom": 1.934, "share_of_its_oxygens_on_Si": 0.57, "share_of_its_oxygens_on_Hf": 0.43}}, "Si_O_Si_bridges": 42, "oxygens_on_one_Si": 12, "O_O_bonds": 0}, "structure_from_the_learned_potentials": {"cell_angstrom": [10.5, 10.5, 29.0], "elements": "Si Si Si O O Si O Si O O O O O Si O Si O Si O O O Si O O Si O O O O O Si Si Si O Si Si O Si O O O O Si O Si O O O O O Si Si O O O Si Si O O O Si O O Si O O O O O O O O O O Hf O Hf Hf Hf O O Hf O O O O O O Hf Hf O Hf Hf O O Hf Hf O O Hf Hf Hf O O O Hf O Hf O Hf Hf O O O O O Hf O O Hf O O O O O O O O O O Hf O O O O O Hf O O Hf O O O Hf O Ga Te Ga O O O Ga O O O O Ga Te O Ga O Ga O O O", "tags": "011111111000010101011101111100100011001111100111110000000001000010010111211122221121122112212122121221212111221211121122111121211211222121222221111111111111111111111", "positions_angstrom": [[6.223, 4.49, 6.538], [6.39, 4.639, 9.573], [8.342, 2.596, 10.803], [4.591, 2.891, 11.964], [8.739, 6.936, 12.969], [1.505, 5.537, 10.714], [0.998, 4.881, 9.343], [9.567, 3.051, 13.681], [0.594, 2.998, 13.044], [4.187, 0.811, 5.887], [7.568, 8.087, 5.989], [6.368, 3.982, 8.066], [7.666, 4.291, 5.79], [4.786, 6.942, 12.626], [9.73, 7.758, 7.47], [4.062, 1.386, 11.824], [4.166, 2.169, 8.081], [6.936, 0.84, 16.56], [9.373, 4.705, 7.724], [9.772, 1.818, 14.788], [2.434, 1.474, 11.907], [2.153, 8.526, 12.938], [4.89, 8.663, 6.342], [2.572, 9.628, 14.052], [10.163, 7.133, 12.293], [7.038, 6.106, 9.964], [6.796, 9.173, 10.496], [4.688, 0.47, 12.945], [3.679, 10.112, 8.181], [10.27, 10.38, 7.198], [7.316, 10.344, 9.466], [9.988, 9.17, 8.211], [6.169, 7.696, 6.798], [6.127, 0.39, 8.363], [6.404, 7.643, 10.032], [4.212, 4.36, 11.46], [9.416, 6.224, 5.44], [9.2, 7.764, 5.935], [9.604, 3.171, 9.955], [2.636, 4.613, 11.363], [3.193, 7.285, 12.844], [10.217, 8.061, 10.918], [1.21, 8.385, 10.294], [8.571, 9.499, 8.888], [10.389, 3.931, 8.737], [5.239, 7.477, 11.183], [7.9, 1.114, 10.303], [7.109, 3.59, 10.553], [2.041, 6.995, 10.217], [0.702, 7.896, 13.308], [9.216, 4.729, 6.094], [3.746, 9.859, 6.561], [6.428, 7.874, 8.421], [5.076, 3.48, 5.932], [2.205, 9.547, 6.02], [0.645, 10.102, 5.864], [0.906, 2.618, 6.195], [0.977, 9.071, 8.832], [0.717, 1.18, 5.392], [4.827, 4.695, 10.007], [3.995, 2.358, 6.461], [5.842, 6.102, 6.5], [2.51, 2.918, 6.069], [4.596, 0.791, 8.844], [4.464, 0.794, 10.404], [0.59, 2.769, 7.815], [10.373, 3.712, 5.518], [2.002, 9.239, 11.455], [10.183, 8.895, 5.169], [3.901, 9.908, 16.34], [8.62, 2.593, 12.425], [4.877, 5.313, 12.586], [9.768, 4.642, 22.009], [0.821, 3.284, 19.737], [4.357, 0.65, 14.878], [4.437, 8.546, 19.896], [1.019, 0.507, 22.302], [6.268, 8.416, 23.398], [2.764, 3.169, 23.401], [6.268, 9.89, 22.009], [4.218, 3.246, 19.65], [9.658, 1.958, 19.764], [6.267, 1.917, 21.816], [2.672, 0.691, 18.326], [8.111, 8.415, 19.585], [4.516, 1.873, 23.774], [1.018, 1.878, 23.774], [4.656, 0.755, 20.112], [6.237, 2.123, 19.661], [9.768, 3.171, 23.401], [2.769, 9.892, 22.015], [9.853, 7.237, 19.706], [6.265, 3.168, 23.4], [7.438, 2.326, 16.298], [1.018, 7.126, 23.774], [9.771, 8.42, 23.403], [4.408, 9.974, 18.43], [2.768, 1.92, 21.815], [8.23, 3.264, 19.404], [4.517, 0.506, 22.3], [4.515, 5.754, 22.294], [8.02, 8.371, 17.399], [6.271, 7.166, 21.812], [4.716, 6.034, 20.031], [8.014, 1.873, 23.772], [0.967, 9.911, 18.535], [9.28, 4.511, 14.287], [2.544, 2.168, 19.615], [8.019, 7.123, 23.768], [1.017, 5.759, 22.298], [6.269, 7.544, 19.718], [1.014, 4.32, 23.827], [7.922, 0.893, 20.182], [5.31, 7.189, 14.137], [9.976, 8.445, 17.988], [4.516, 4.314, 23.822], [8.018, 4.946, 18.302], [2.135, 3.333, 17.593], [9.774, 1.922, 21.817], [2.768, 8.418, 23.401], [0.988, 8.497, 20.029], [7.502, 4.834, 16.227], [6.144, 3.845, 18.339], [5.983, 0.981, 17.92], [8.016, 4.315, 23.823], [8.054, 5.934, 20.169], [9.77, 9.892, 22.014], [0.81, 10.067, 16.335], [0.93, 0.704, 20.205], [6.267, 4.64, 22.009], [2.723, 7.342, 19.699], [6.945, 6.631, 18.013], [4.519, 7.121, 23.767], [2.766, 7.169, 21.814], [9.778, 7.172, 21.815], [10.176, 1.118, 18.023], [8.016, 5.754, 22.296], [1.035, 5.995, 20.208], [2.764, 4.642, 22.012], [8.017, 0.504, 22.301], [4.52, 9.563, 23.826], [8.016, 9.564, 23.826], [1.02, 9.568, 23.831], [3.806, 6.128, 15.222], [6.123, 8.927, 18.012], [6.049, 3.608, 16.438], [1.236, 1.221, 13.353], [9.877, 0.746, 16.265], [8.258, 10.344, 16.69], [2.61, 8.694, 18.107], [4.702, 5.07, 16.681], [2.865, 3.278, 15.924], [2.758, 4.599, 14.717], [8.423, 7.285, 15.7], [6.198, 0.211, 15.3], [2.4, 1.716, 14.783], [2.296, 9.05, 15.976], [7.863, 5.904, 14.532], [9.96, 5.558, 18.221], [4.405, 4.812, 18.611], [0.314, 5.715, 11.799], [1.152, 4.758, 18.607], [4.615, 2.517, 15.766], [2.734, 5.775, 18.389], [2.424, 7.3, 15.744]]}, "structure_after_r2SCAN": {"cell_angstrom": [10.5, 10.5, 29.0], "elements": "Si Si Si O O Si O Si O O O O O Si O Si O Si O O O Si O O Si O O O O O Si Si Si O Si Si O Si O O O O Si O Si O O O O O Si Si O O O Si Si O O O Si O O Si O O O O O O O O O O Hf O Hf Hf Hf O O Hf O O O O O O Hf Hf O Hf Hf O O Hf Hf O O Hf Hf Hf O O O Hf O Hf O Hf Hf O O O O O Hf O O Hf O O O O O O O O O O Hf O O O O O Hf O O Hf O O O Hf O Ga Te Ga O O O Ga O O O O Ga Te O Ga O Ga O O O", "tags": "011111111000010101011101111100100011001111100111110000000001000010010111211122221121122112212122121221212111221211121122111121211211222121222221111111111111111111111", "positions_angstrom": [[6.223, 4.49, 6.538], [6.371, 4.646, 9.573], [8.325, 2.604, 10.79], [4.572, 2.928, 11.974], [8.678, 6.946, 12.912], [1.478, 5.551, 10.708], [0.983, 4.898, 9.332], [9.516, 3.099, 13.658], [0.54, 3.061, 13.01], [4.187, 0.811, 5.887], [7.568, 8.087, 5.989], [6.368, 3.982, 8.066], [7.666, 4.291, 5.79], [4.738, 7.015, 12.582], [9.73, 7.758, 7.47], [4.014, 1.431, 11.803], [4.166, 2.169, 8.081], [6.861, 0.902, 16.501], [9.373, 4.705, 7.724], [9.722, 1.855, 14.74], [2.385, 1.557, 11.84], [2.086, 8.566, 12.933], [4.89, 8.663, 6.342], [2.49, 9.672, 14.038], [10.116, 7.143, 12.271], [7.015, 6.113, 9.978], [6.802, 9.171, 10.496], [4.582, 0.485, 12.926], [3.679, 10.112, 8.181], [10.27, 10.38, 7.198], [7.316, 10.346, 9.466], [9.988, 9.17, 8.211], [6.169, 7.696, 6.798], [6.127, 0.39, 8.363], [6.389, 7.652, 10.024], [4.18, 4.391, 11.458], [9.416, 6.224, 5.44], [9.2, 7.764, 5.935], [9.592, 3.172, 9.945], [2.605, 4.62, 11.347], [3.143, 7.336, 12.82], [10.187, 8.067, 10.894], [1.189, 8.393, 10.294], [8.571, 9.499, 8.888], [10.389, 3.931, 8.737], [5.174, 7.508, 11.121], [7.9, 1.114, 10.303], [7.088, 3.59, 10.539], [2.024, 7.007, 10.222], [0.644, 7.916, 13.288], [9.216, 4.729, 6.094], [3.746, 9.859, 6.561], [6.428, 7.874, 8.421], [5.076, 3.48, 5.932], [2.205, 9.547, 6.02], [0.645, 10.102, 5.864], [0.906, 2.618, 6.195], [0.977, 9.071, 8.832], [0.717, 1.18, 5.392], [4.81, 4.71, 10.006], [3.995, 2.358, 6.461], [5.842, 6.102, 6.5], [2.51, 2.918, 6.069], [4.596, 0.791, 8.844], [4.462, 0.831, 10.4], [0.59, 2.769, 7.815], [10.373, 3.712, 5.518], [1.953, 9.272, 11.447], [10.183, 8.895, 5.169], [3.84, 9.927, 16.299], [8.581, 2.616, 12.405], [4.804, 5.378, 12.583], [9.663, 4.666, 21.933], [0.712, 3.308, 19.659], [4.254, 0.684, 14.851], [4.324, 8.575, 19.834], [0.914, 0.531, 22.226], [6.163, 8.439, 23.323], [2.659, 3.193, 23.325], [6.163, 9.913, 21.934], [4.105, 3.28, 19.562], [9.55, 1.987, 19.695], [6.162, 1.941, 21.74], [2.573, 0.717, 18.265], [8.013, 8.437, 19.52], [4.411, 1.896, 23.698], [0.912, 1.901, 23.698], [4.562, 0.792, 20.04], [6.146, 2.155, 19.595], [9.662, 3.195, 23.326], [2.664, 9.916, 21.94], [9.749, 7.263, 19.636], [6.159, 3.192, 23.325], [7.377, 2.391, 16.275], [0.913, 7.149, 23.699], [9.666, 8.444, 23.327], [4.322, 10.006, 18.381], [2.663, 1.943, 21.74], [8.12, 3.292, 19.346], [4.412, 0.529, 22.225], [4.41, 5.778, 22.219], [7.92, 8.401, 17.318], [6.166, 7.19, 21.736], [4.628, 6.06, 19.947], [7.908, 1.896, 23.697], [0.86, 9.935, 18.473], [9.215, 4.56, 14.254], [2.438, 2.195, 19.542], [7.913, 7.146, 23.692], [0.912, 5.782, 22.223], [6.168, 7.58, 19.645], [0.908, 4.343, 23.752], [7.82, 0.918, 20.106], [5.289, 7.293, 14.07], [9.864, 8.461, 17.915], [4.411, 4.337, 23.746], [7.916, 4.969, 18.239], [2.021, 3.369, 17.51], [9.668, 1.945, 21.742], [2.663, 8.442, 23.325], [0.883, 8.518, 19.959], [7.402, 4.89, 16.142], [6.042, 3.884, 18.265], [5.9, 1.018, 17.854], [7.911, 4.339, 23.748], [7.946, 5.953, 20.089], [9.665, 9.916, 21.939], [0.73, 10.082, 16.277], [0.818, 0.73, 20.132], [6.162, 4.663, 21.933], [2.621, 7.372, 19.627], [6.87, 6.672, 17.932], [4.414, 7.144, 23.692], [2.661, 7.193, 21.738], [9.673, 7.195, 21.739], [10.072, 1.136, 17.956], [7.911, 5.778, 22.221], [0.927, 6.011, 20.13], [2.659, 4.665, 21.937], [7.912, 0.528, 22.226], [4.415, 9.586, 23.75], [7.911, 9.588, 23.751], [0.915, 9.591, 23.755], [3.753, 6.146, 15.092], [6.032, 8.963, 17.96], [5.956, 3.653, 16.362], [1.177, 1.291, 13.269], [9.797, 0.755, 16.196], [8.16, 10.376, 16.613], [2.5, 8.713, 18.029], [4.599, 5.115, 16.596], [2.771, 3.335, 15.852], [2.672, 4.632, 14.619], [8.346, 7.309, 15.604], [6.118, 0.32, 15.222], [2.32, 1.763, 14.707], [2.228, 9.06, 15.958], [7.786, 5.929, 14.462], [9.852, 5.569, 18.14], [4.299, 4.843, 18.529], [0.282, 5.732, 11.784], [1.048, 4.783, 18.528], [4.52, 2.56, 15.723], [2.635, 5.798, 18.337], [2.406, 7.319, 15.664]]}, "run_times": ["melt and quench of 2 cells with the learned potential PET-MAD, 64 runs (165 atoms): 2,039 to 6,008 s each on 4 vCPUs (AMD EPYC, Intel Xeon).", "r²SCAN relaxation, 128 runs (165 atoms): 120 to 684 s each on 16 vCPUs (AMD EPYC, Intel Xeon).", "HSE06 single point, 4 runs (165 atoms): 611 to 783 s each on 16 vCPUs (AMD EPYC)."]}